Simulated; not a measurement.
{"formula": "LiSr2Si3", "space_group": "Fddd", "property": "orbital make-up of the electronic states", "method": {"name": "r²SCAN, with Löwdin's projections of the states", "program": "our DFT code", "known_error": "In our tests on 61 crystals, our DFT code and VASP agreed within 0.05 eV on a centre and 1 point on a share nine times in ten, but another choice of orbitals often changes a share by 10 to 60% of itself, and typically moves a centre by 0.1 eV, or by 0.3 for an early metal's d and 0.7 for a metal's p."}, "notes": ["Our DFT code projects the states on free atoms' orbitals, made orthogonal by Löwdin's method, and our own script averages over energy, so counts and shares are approximate.", "A shell's centre is the mean energy of the middle 80% of its filled states, over all its element's atoms, and its marks are the means around their 10% and 90% points. Its count includes its share of the bonds, so a formally empty shell has one too.", "Energies are from the Fermi level, and states are counted down to −17 eV. A shell may have gaps between its marks, so its centre is a mean and needn't be a level. Weight in a distant band can pull a mark far out, and the centre too.", "Densities of states are of both spins, and are converged to about 5%, except beside narrow peaks and in dips. Those at the Fermi level are averaged over about 0.1 eV, so beside a steep edge they take in its tail.", "The rest of the states lies in shells that aren't named, such as most elements' outer s, or in no orbital, as between the atoms. Most metals' empty p shells aren't projected on, so their neighbours' counts and shares take in part of that weight.", "The empty d shell of Sr is projected on for the shares, and not for the counts.", "The d shell of Sr is wide enough to take in part of the neighbours' states, so its weight at the Fermi level can be too high."], "caution": "The crystal's structure or ground state is in some doubt; see the notes after the results.", "structure": {"origin_choice": 2, "cell": {"a": 8.523, "b": 14.813, "c": 18.245}, "sites": [["Li", "16f", 0.125, 0.2922, 0.125], ["Sr", "16g", 0.125, 0.125, 0.0009], ["Sr", "16g", 0.125, 0.125, 0.5006], ["Si", "16f", 0.125, 0.4642, 0.125], ["Si", "32h", 0.1154, 0.2949, 0.878]], "relaxed_in": "r²SCAN", "starting_structure": "a calculated one from the Materials Project"}, "values": {"filled_shells": {"Si 3p": {"electrons_per_atom": 3.5, "centre_eV": -2.57, "lower_mark_eV": -6.2, "upper_mark_eV": -0.9}}, "states_at_the_fermi_level_per_eV_per_atom": 0.08, "mean_states_per_eV_per_atom_in_ranges_from_the_fermi_level": {"−1.5 to 0 eV": 0.34, "−0.3 to 0 eV": 0.17, "0 to 0.3 eV": 0.19, "0 to 1.5 eV": 0.34}, "shares_at_the_fermi_level_percent": {"Si 3p": 50, "Sr 4d": 35, "the rest": 15}, "states_at_the_fermi_level_per_eV_per_atom_of_its_element": {"Sr 4d": 0.083, "Si 3p": 0.08}}, "ground_state": {"method": "r²SCAN", "program": "our DFT code", "energy_above_hull_meV_per_atom": 0, "magnetic_order": "none"}, "notes_on_the_results": {"notes": ["Within 1.5 eV of the Fermi level the density of states, per eV and atom and averaged over about 0.1 eV, is highest (0.55) at −1.35 eV. It stays above half of that from −2.68 to −0.53 eV, which reaches beyond those 1.5 eV. Within 1.5 eV of the Fermi level it is lowest (0.080) at the Fermi level.", "The remaining notes are on the crystal's structure and ground state.", "The ground state's bands, in r²SCAN, touch or overlap only slightly, and that functional can close a real gap."]}, "run_times": {"this_property": ["Our DFT code, r²SCAN single point with density of states, 2 runs (24 atoms, 5×5×5 k-mesh, 10×10×10 k-mesh for the density of states): 80 s to 2.3 min each on 16 vCPUs (AMD EPYC).", "Of these, the runs added for the analysis of the shells (methods run: r²SCAN) used 21 vCPU-minutes.", "Of these, the runs added for the analysis of the Fermi level (methods run: r²SCAN) used 36 vCPU-minutes.", "A calculation may also rest on runs that weren't added for it."]}}